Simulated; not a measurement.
{"step": "CCN* → C2* + N*", "face": "CsCl-type RuSi(110)", "about": "Part of a survey of atoms and small clusters of C, B, Si and P, some with N or O, which a precursor or co-reactant might leave in the thermal atomic layer deposition of RuSi on itself. The slab was cut from the crystal at rev-vdW-DF2's lattice (a = 2.931 Å), and is 6.3 Å thick, with its lowest 50% of atoms held and Ru and Si outermost. In rev-vdW-DF2 it had the lowest surface energy of 8 endings of 5 low-index faces that aren't polar, each in its smallest cell, at chemical potentials midway between those of the film's equilibria with its two neighbouring solids. In rev-vdW-DF2's tests of this slab with Cl, CO and an adatom, a finer k-mesh than the energies' moved an energy of adsorption by up to 0.03 eV (1.5%), a wider cell (where the site was the same) by 0.02 eV (1.1%), and more held layers by 0.04 eV (2.2%), where the percentages are of those energies' mean size. The film is taken to be this form of the crystal, though it may grow in another, or be amorphous.", "method": "Plane-wave PAW DFT in our DFT code. rev-vdW-DF2 made the structures and vibrations, from starts that learned potentials proposed, and r²SCAN+rVV10, optB88-vdW and RPBE are single points on those structures. optB88-vdW is close kin to rev-vdW-DF2, so their agreement shows little, and RPBE has no dispersion, so it binds large fragments too weakly. A star marks what is adsorbed. Each fragment is alone in its cell on a clean face, where a film that grows is crowded and rough. Energies are electronic, with no zero-point energy unless they say so. The slab is Ru32Si32, with its lowest 32 atoms held, in a cell of 0.97 nm² by 22.5 Å, with a dipole correction. Its k-mesh is 2×2 shifted for structures and 3×3 for energies, which are extrapolated from a Gaussian smearing of 0.2 eV. Each energy had a search for lower electronic states. rev-vdW-DF2's also tested for a magnet, and the other methods have spin only where it found one. Wavenumbers are with the slab held still, so by the reduced mass the stretch of a bond to one of its atoms is too low, by up to about half where that atom is much the lighter. Reactants and products are each at their lowest found, and apart, from runs that aren't among those timed here. Atoms count as bonded within 1.22 times the sum of their covalent radii plus 0.1 Å, and hollows of different stacking aren't told apart.", "search": "The learned potential PET-MAD began 18 scans and 40 guesses with the bonds half made, and refined the lowest, which it also tried at 24 other places. Another learned potential climbed from 32 copies of the lowest tops. DFT tried 3 of the lowest paths, and a lower one may exist. Moves between sites and conformers are taken to be faster than the step. One calculator jumped between all these structures, which is the likely cause of any warning on its trajectory's energy.", "known_errors": ["Against 15 barriers of small molecules on Ru, Rh, Ir and NiAl, derived from measurements (three are those of functionals that match molecular beams, one of them RPBE), the mean absolute error was 0.41 eV (46% of the mean size) in rev-vdW-DF2, 0.50 (55%) in r²SCAN+rVV10, 0.35 (39%) in optB88-vdW and 0.16 (18%) in RPBE. On average rev-vdW-DF2 put the 7 from the gas 0.56 eV (77%) too low, the 5 splittings on the surface 0.29 eV (31%) too low and the 3 recombinations 0.28 eV (22%) too high. In rev-vdW-DF2, 29 differences between them of over 0.2 eV (0.87 on average) were 58% off, and 86% had the right sign. So rev-vdW-DF2 missed our pass mark (0.2 eV and 25%, with differences under 50% off and 85% right in sign). RPBE met it. Trends between faces are barely tested. No measured case had a halogen, a precursor or a large ligand, or was on Mo or a silicide.", "No measured case had B, Si, P, a bare cluster or a C–C scission, and the error in an energy of formation grows with each atom.", "A random 162 steps were searched again on PET-MAD alone, about three times as hard and from another seed. In rev-vdW-DF2 its top was over 0.1 eV lower (about 14% of a typical barrier) in 24, and that much higher in 11. Only 10 of the lower ones were converged saddles that lead to the products, and those were at most 0.5 eV lower.", "As a test of the program alone, VASP made r²SCAN+rVV10 single points on the same structures for 1099 steps of smaller fragments without spin. Its barriers differed from our DFT code's by a mean 0.004 eV (0.6% of their mean size), and by at most 0.03."], "outcome": "The top is a saddle that was converged on DFT's forces, with a negative curvature along its mode. DFT relaxations from its two sides gave the structures before and after it. Those could stop at 0.05 eV/Å, so either may be a shelf and no true minimum.", "top_above_the_reactants_eV": {"rev-vdW-DF2": 2.11, "r²SCAN+rVV10": 2.23, "optB88-vdW": 2.09, "RPBE": 2.49, "range": "0.40 eV, 18% of their mean size (0.14 eV without RPBE)"}, "reaction_energy_eV": {"rev-vdW-DF2": 0.51, "r²SCAN+rVV10": 0.5, "optB88-vdW": 0.49, "RPBE": 0.94, "range": "0.45 eV, 74% of their mean size (0.02 eV without RPBE)", "signs": "agree"}, "rates": {"about": "By transition-state theory, at kT/h over the highest in free energy of the top and the two sides, with no tunnelling, diffusion or count of equivalent paths. Where two fragments meet, a constant is per site, and is to be multiplied by both coverages. The adsorbate's atoms vibrate harmonically on a rigid slab, with imaginary modes and those under 50 cm⁻¹ raised to that, which understates the entropy of what is loosely bound.", "°C": [200, 300, 400], "forward": {"rev-vdW-DF2_zero_point_change_to_the_top_eV": -0.07, "rev-vdW-DF2_prefactor_over_the_top_at_300_°C_per_s": "3.9e+11", "log10_rate_constant_per_s": {"rev-vdW-DF2": [-10.2, -6.4, -3.7], "r²SCAN+rVV10": [-11.4, -7.4, -4.6], "optB88-vdW": [-10.0, -6.2, -3.6], "RPBE": [-14.2, -9.7, -6.5], "range": [4.2, 3.5, 2.9], "range_without_RPBE": [1.4, 1.2, 1.0]}}, "backward": {"rev-vdW-DF2_zero_point_change_to_the_top_eV": -0.04, "rev-vdW-DF2_prefactor_over_the_top_at_300_°C_per_s": "6.1e+12", "log10_rate_constant_per_s": {"rev-vdW-DF2": [-3.8, -0.9, 1.1], "r²SCAN+rVV10": [-5.3, -2.1, 0.1], "optB88-vdW": [-3.9, -1.0, 1.1], "RPBE": [-3.3, -0.5, 1.5], "range": [2.0, 1.6, 1.4], "range_without_RPBE": [1.5, 1.2, 1.0]}}}, "in_rev-vdW-DF2": {"apart": {"CCN*": "C to 2 Ru and 1 Si", "C2*": "C to 2 Ru and 1 Si (×2)", "N*": "N to 2 Ru and 1 Si"}, "along_the_path": {"before": {"eV_against_the_top_on_the_structures_mesh": -0.62, "parting_C2–N3_Å": 1.36, "bonded": "C to 2 Ru and 1 Si; C to 1 Ru and 1 Si; N to 1 Ru and 1 Si"}, "top": {"eV_against_the_top_on_the_structures_mesh": 0.0, "parting_C2–N3_Å": 1.83, "bonded": "C to 2 Ru and 1 Si; C to 1 Ru and 1 Si; N to 2 Ru and 1 Si"}, "after": {"eV_against_the_top_on_the_structures_mesh": -1.54, "parting_C2–N3_Å": 2.98, "bonded": "C to 2 Ru and 1 Si (×2); N to 2 Ru and 1 Si"}}, "at_the_top": {"bonds_to_the_slab_Å": {"C1–Si(s)": [1.88], "C1–Ru(s)": [2.18, 2.18], "C2–Si(s)": [1.93], "C2–Ru(s)": [2.09], "N3–Si(s)": [1.78], "N3–Ru(s)": [2.06, 2.3]}, "own_bonds_Å": {"C1–C2": 1.41, "C2–N3": 1.83}, "bader_charge_e": -2.78, "bader_charges_e": {"C1": -0.95, "C2": -0.58, "N3": -1.26}, "work_function_eV": {"clean": 5.14, "with_it": 5.29}, "d_band_centre_of_the_bonded_atoms_when_clean_eV": -1.33, "largest_move_of_a_slab_atom_Å": 0.75, "wavenumbers_cm-1": "529i 293 382 471 478 514 526 642 1194", "structure_Å": "C1 0.00 0.00 1.43; C2 -0.66 1.24 1.37; N3 0.31 2.76 1.03; Si(s) 1.43 -1.00 0.72; Ru(s) -1.20 -0.98 -0.11; Ru(s) 0.62 1.20 -0.29; Si(s) -2.20 1.49 0.23; Si(s) -0.66 3.91 0.08; Ru(s) 2.14 3.59 -0.09"}}, "run_times": ["a search for a fragment's poses with the learned potential PET-MAD (67 atoms): 344 s on 16 vCPUs (AMD EPYC).", "a search for a step's saddles with the learned potential PET-MAD (67 atoms): 1,078 s on 16 vCPUs (Intel Xeon).", "rev-vdW-DF2 search for a saddle and its ends in our DFT code, with the learned potential PET-MAD choosing the steps, 2 runs (67 atoms): 313 to 1,002 s each on 16 vCPUs (Intel Xeon).", "rev-vdW-DF2 relaxation of a slab in our DFT code (64 atoms): 22 s on 16 vCPUs (AMD EPYC).", "rev-vdW-DF2 single point on a slab in our DFT code, with a search for lower electronic states, 3 runs (64 to 67 atoms): 13 to 287 s each on 16 vCPUs (AMD EPYC, Intel Xeon).", "r²SCAN+rVV10 single point on a slab in our DFT code, with a search for lower electronic states, 2 runs (64 to 67 atoms): 57 to 342 s each on 16 vCPUs (AMD EPYC, Intel Xeon).", "optB88-vdW single point on a slab in our DFT code, with a search for lower electronic states, 2 runs (64 to 67 atoms): 25 to 30 s each on 16 vCPUs (AMD EPYC).", "RPBE single point on a slab in our DFT code, with a search for lower electronic states, 2 runs (64 to 67 atoms): 15 to 19 s each on 16 vCPUs (AMD EPYC).", "searches for saddles and their ends with a learned potential, and not DFT (67 atoms): 12 s on one shared H100.", "rev-vdW-DF2 force constants of an adsorbate by finite differences in our DFT code (67 atoms): 170 s on 16 vCPUs (AMD EPYC)."]}